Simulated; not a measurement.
{"formula": "Ca2Pd7GaP3", "space_group": "I-4m2", "property": "optical response and colour of a metal", "method": {"name": "r²SCAN", "program": "dft", "known_error": "In our tests on 21 metals, its reflectance near 633 nm missed the measured one by 4 percentage points in the median, but by 19 to 28 in copper, TiN and AuAl₂, and in an earlier test by 38 in VN."}, "notes": ["The spectrum is that of independent particles, without local fields or spin–orbit coupling. The free electrons' damping isn't calculated, but taken as 0.1 eV. The transitions between bands are smeared by 0.1 eV, and their lifetimes, which would smooth peaks and dips, are left out.", "A reflectance is a flat surface's at normal incidence, and the colour is that of its mirror reflection in daylight. They and ε are means over polarisations. The film is free-standing and has that mean ε, and the sunlight is AM1.5G. The sphere is far smaller than the wavelength, and a value for a range is a mean over photon energy. The dip is the lowest clear local minimum from 390 to 750 nm, and its place is only rough.", "The lowest plasmon is taken as the first energy at which ε₁ rises through zero with an ε₂ under 2, or under 5 if that zero is sharp. The strongest peak of energy loss can lie far higher. Over 8 eV ε₁ often grazes zero, so the plasmon can be many eV wide, and another zero could have counted. Its energy hasn't been tested against measurement."], "values": {"unscreened_plasma_energy_of_free_electrons_eV": 3.63, "least_unscreened_plasma_energy_over_polarisations_eV": 1.75, "polarisation_of_plasmon_and_onset": "across c", "lowest_plasmon_eV": 14.24, "interband_onset_eV": null, "reflectance_percent": {"450 nm": 47, "550 nm": 54, "633 nm": 50, "650 nm": 50}, "permittivity_at_633_nm": {"ε1": -0.92, "ε2": 15}, "dip_in_reflectance": {"wavelength_nm": 630, "reflectance_percent": 50}, "interband_ε2": {"0.5 eV": 29, "0.75 eV": 30, "1 eV": 39, "1.25 eV": 30, "1.5 eV": 23, "2 eV": 16, "3 eV": 9.0, "5 eV": 5.7}, "plasmonic_quality_−ε1/ε2_at_633_nm": 0.06, "colour_CIELAB": {"L*": 77, "a*": -3, "b*": 6, "C*": 6}, "sunlight_absorbed_by_an_opaque_piece_percent": 43, "daylight_through_a_10_nm_film_percent": 30, "width_of_hyperbolic_range_eV": 0.24, "absorption_of_a_small_sphere_in_water_um2_per_um3": {"400 to 700 nm": 21, "700 to 1350 nm": 6.5}, "mean_interband_ε2_from_800_to_2500_nm": 31}, "structure": {"cell": {"a": 4.093, "c": 26.022}, "sites": [["Ca", "4e", 0, 0, 0.3363], ["Pd", "2a", 0, 0, 0], ["Pd", "4e", 0, 0, 0.2092], ["Pd", "4f", 0, 0.5, 0.0697], ["Pd", "4f", 0, 0.5, 0.5714], ["Ga", "2b", 0, 0, 0.5], ["P", "2c", 0, 0.5, 0.25], ["P", "4e", 0, 0, 0.1198]], "relaxed_in": "r²SCAN", "starting_structure": "a calculated one, made by putting other elements into a structure from the Materials Project or the Crystallography Open Database and relaxing it with the learned potential PET-OMat"}, "ground_state": {"method": "r²SCAN", "program": "dft", "energy_above_hull_meV_per_atom": 0, "magnetic_order": "none"}, "notes_on_the_results": {"notes": ["The free electrons' plasma energy is 3.63 eV (4.3 across c and 1.8 along c). The plasmon is given for light polarised across c, where the crystal conducts best. That polarisation's ε₁ first rises through zero at 2.50 eV, but with an ε₂ of 8.9 that is too damped to count as a plasmon. The lowest zero that is sharp, or has little loss, is the plasmon at 14.24 eV.", "Up to 8 eV, the mean ε₂ of the transitions between bands has a local peak of 39 at 1.0 eV. For light polarised across c, the ε₂ of the transitions between bands is already over 1 at 0.3 eV, the lowest energy that is looked at, so no onset is given. A clear window, in which it stays under 1 just above the plasmon, is looked for only where the plasmon lies under 5 eV.", "At 633 nm, depending on the polarisation, it reflects 47% across c and 56% along c, a contrast of 8 points by the unrounded values.", "The absorption of a small sphere of it in water has no strong, clear peak between 0.5 and 5 eV, but rises to 63 μm² per μm³ by 5 eV. The sphere's plasmon needs ε₁ near −3.5 and a small ε₂.", "From 0.37 eV to 0.61 eV the crystal is hyperbolic: ε₁ is negative for one polarisation and positive for another, and in both larger in size than ε₂. The loss matters least at 0.45 eV, where ε is −75 + 50i across c and 36 + 24i along c. Its lower end is set by the positive ε₁, and just beyond it ε is 27 + 28i along c. Its upper end is set by the negative ε₁, and just beyond it ε is −38 + 38i across c."]}, "run_times": {"this_property": ["r²SCAN single point with independent-particle optics (13 atoms, 288 k-points, 202 bands, k·p interpolation between the k-points): 4.5 min on 4 vCPUs (Intel Xeon)."]}}